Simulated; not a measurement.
{"formula": "VAgSb", "space_group": "P4/nmm", "property": "altermagnetism and spin splitting", "method": {"name": "r²SCAN", "program": "dft", "known_error": "Its classing of a given order agreed with a second analysis for all 137 antiferromagnets in our tests, so it is as sure as the calculated order and structure."}, "notes": ["In the calculated order, spins are opposed in all of the V–V pairs at 2.61 Å and in none at 3.23 Å. The real crystal's pattern can be another.", "The values leave out spin–orbit coupling.", "The remaining notes are on the crystal's structure and ground state.", "r²SCAN can give a metal moments that are too large, or that the real one lacks, and can choose the wrong order."], "structure": {"origin_choice": 2, "cell": {"a": 3.225, "c": 11.857}, "sites": [["V", "2c", 0.25, 0.25, 0.0534], ["Ag", "2c", 0.25, 0.25, 0.5701], ["Sb", "2c", 0.25, 0.25, 0.8079]], "relaxed_in": "r²SCAN", "starting_structure": "a calculated one from the Alexandria database"}, "values": {"is_altermagnet": false, "largest_spin_moment_within_a_sphere_μB": 1.44}, "ground_state": {"method": "r²SCAN", "program": "dft", "energy_above_hull_meV_per_atom": 163, "magnetic_order": "antiferromagnetic"}, "notes_on_the_results": {"notes": ["It isn't an altermagnet, since an inversion takes one spin's atoms to the other's, which makes the two spins' bands the same at every k-point. None of the orders that were searched is one."]}}